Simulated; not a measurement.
{"formula": "HfZr3O8", "space_group": "P1", "property": "surface energy and band edges", "of": {"face": "(1 1 -1)", "terminations": ["half a plane of O, with 2 O at 0.83 Å beneath it as cut", "half a plane of O, with O at 0.27 Å and O at 0.39 Å beneath it as cut"]}, "method": {"name": "r²SCAN on a slab, with HSE06 for the band edges that are marked so", "program": "dft", "known_error": "We haven't tested such a face's values against measurement."}, "notes": ["The cut leaves half of one plane on each side, and a face that ends in a whole plane can have very different values.", "The cut breaks 10.9 Zr–O (2.04 to 2.27 Å) and 5.5 Hf–O (2.14 to 2.25 Å) bonds per nm², for the two new faces together.", "The slab's two sides differ, so its energy and stress are their means, and any pair of numbers is in the order of the terminations.", "The slab is bare and stoichiometric. A learned potential (PET-OMat) chose its cut and starting positions, from which r²SCAN relaxed it, with its middle held. A reconstruction may have been missed.", "The values leave out spin–orbit coupling.", "The remaining notes are on the crystal's structure and ground state.", "The gap in r²SCAN is typically 20 to 30% too narrow, by our tests."], "caution": "Some of these results are doubtful; see the notes after them.", "structure": {"cell": {"a": 5.062, "b": 5.088, "c": 5.276, "alpha": 89.92, "beta": 89.98, "gamma": 89.85}, "sites": [["Hf", "1a", 0, 0, 0], ["Zr", "1a", 0.0015, 0.4996, 0.5627], ["Zr", "1a", 0.534, 0.9992, 0.501], ["Zr", "1a", 0.5339, 0.4999, 0.0624], ["O", "1a", 0.1996, 0.8585, 0.6688], ["O", "1a", 0.2, 0.3551, 0.8999], ["O", "1a", 0.3337, 0.8597, 0.1672], ["O", "1a", 0.3392, 0.361, 0.4006], ["O", "1a", 0.732, 0.7508, 0.8025], ["O", "1a", 0.7329, 0.2495, 0.7626], ["O", "1a", 0.8059, 0.7519, 0.3005], ["O", "1a", 0.807, 0.2502, 0.261]], "relaxed_in": "r²SCAN", "starting_structure": "an ordered model of a disordered alloy, made by putting other elements into a structure from the Materials Project or the Crystallography Open Database and relaxing it with the learned potential PET-OMat", "slab": {"atoms": 144, "thickness_A": 17.8, "surface_cell": {"a": 7.31, "b": 12.53, "gamma": 91.5}}}, "values": {"mean_surface_energy_J_per_m2": 1.34, "ionisation_energy_eV": null, "electron_affinity_eV": null, "mean_tensile_surface_stress_averaged_over_directions_N_per_m": 4.2, "outer_atoms_move_out_from_slab_middle_A": [{"O": -0.49}, {"O": -0.19}]}, "ground_state": {"method": "r²SCAN", "program": "dft", "energy_above_hull_meV_per_atom": 18, "magnetic_order": "none"}, "notes_on_the_results": {"notes": ["Once relaxed, the slab seems to have an electric field inside, which tilts its levels from one face to the other. So its levels are unreliable, and aren't given as values.", "Relaxing forms new Zr–O bonds of 2.06 Å in place of severed ones.", "It moves O atoms by up to 1.1 Å, so the values are of a face that has rearranged, and may no longer end as it was cut."]}, "run_times": {"this_property": ["The learned potential PET-OMat, first guess at the structure, which DFT may not use (12 atoms): 9 s on 4 vCPUs (AMD EPYC).", "The learned potential PET-OMat, screening and relaxations of candidate slabs, 5 runs (at most 128 atoms): from 73 s (1 face) to 3.6 min (12 faces) on 16 vCPUs, summing to 11 min.", "r²SCAN single point, 30 runs: from 9 s (24 atoms, 54 k-points) to 12 min (144 atoms, 40 k-points, cell with vacuum) on 16 vCPUs (AMD EPYC), summing to 69 min.", "r²SCAN single point, 5 runs (12 atoms): from 11 s (81 k-points) to 14 s (80 k-points) on 4 vCPUs (AMD EPYC), summing to 64 s.", "r²SCAN relaxation in a fixed cell, 4 runs (6 k-points, cell with vacuum): from 70 s (96 atoms, 6 steps) to 3.2 min (144 atoms, 6 steps) on 16 vCPUs (AMD EPYC), summing to 8.5 min.", "r²SCAN single point with band energies, 2 runs (144 atoms, 6 k-points, bands at 17 k-points, cell with vacuum): 3.5 to 4.7 min each on 16 vCPUs (AMD EPYC).", "r²SCAN single point with band energies, 2 runs (12 atoms, bands at 1 k-point): 8 s (36 k-points) and 10 s (48 k-points) on 4 vCPUs (AMD EPYC).", "HSE06 single point with band energies (12 atoms, 36 k-points, bands at 3 k-points): 55 s on 16 vCPUs (Intel Xeon).", "HSE06 single point, 2 runs (96 atoms, 2 k-points, cell with vacuum): 36 to 39 min each on 16 vCPUs (AMD EPYC).", "Together these used 46 vCPU-hours.", "These runs were for 9 cuts of its faces together."]}}